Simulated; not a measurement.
{"formula": "WO3", "space_group": "Im-3", "property": "relaxed structure and formation energy", "method": {"name": "r²SCAN", "program": "our DFT code", "known_error": "On oxides and halides in our tests, it missed measured formation enthalpies by 0.07 eV per atom and volumes by 1% on average. Its competing phases and elements may have used one too. Put on one zero, their energies agreed within 0.13 meV per atom in nine of ten, but about one magnetic run in fifty ended in another state."}, "notes": ["The values with spin–orbit coupling rest on a further run, with no atom moved. All the others leave it out. In our tests on six compounds, our DFT code and VASP differed by 0.01 eV per atom on average in the coupling's effect on the formation energy.", "The hull is built from a list of measured and predicted phases of these elements, in the same method. Most of those were relaxed by a learned potential and then loosely by DFT, which in a few left the potential's cell as it was.", "In our tests the cohesive energies of 22 transition metals missed by 0.4 eV per atom on average, and a compound carries its elements' errors in proportion.", "The formation energy is relative to bcc W and O₂ molecules.", "The gap in r²SCAN is typically 20 to 30% too narrow, by our tests.", "With spin–orbit coupling a gap in r²SCAN is usually too narrow, so it needn't be nearer the real one than the gap without."], "caution": "Some of these results are doubtful; see the notes after them.", "structure": {"cell": {"a": 7.476}, "sites": [["W", "8c", 0.25, 0.25, 0.25], ["O", "24g", 0, 0.2159, 0.2802]], "relaxed_in": "r²SCAN", "before_relaxation": {"source": "a calculated one from the Materials Project", "space_group": "Im-3", "cell": {"a": 7.516}, "sites": [["W", "8c", 0.25, 0.25, 0.25], ["O", "24g", 0, 0.2189, 0.2778]]}}, "values": {"formation_energy_eV_per_atom": -2.272, "energy_above_hull_meV_per_atom": 41, "cohesive_energy_eV_per_atom": 6.4, "band_gap_eV": 1.28, "gap_is_direct": true, "least_direct_gap_eV": 1.28, "density_g_per_cm3": 7.37, "volume_Å3_per_atom": 13.06, "magnetic_order": "none", "formation_energy_with_spin_orbit_eV_per_atom": -2.258, "band_gap_with_spin_orbit_eV": 1.09, "least_direct_gap_with_spin_orbit_eV": 1.11, "dimensions_of_bonding": 3, "is_polar": false, "nearest_neighbours_Å": {"W–O": 1.9}, "neighbours": {"W": "6 O at 1.90 Å [WO₆ octahedron]", "O": "2 W at 1.90 Å (159° apart)"}, "shortest_distances_of_other_pairs_Å": {"W–W": 3.74}, "lowest_mixture_of_other_formulas": [{"formula": "W25O73", "space_group": "P2/c", "share_of_atoms": 0.98, "formation_energy_eV_per_atom": -2.31, "structure_is_from": "the Materials Project"}, {"formula": "O2", "space_group": "C2/m", "share_of_atoms": 0.02, "formation_energy_eV_per_atom": -0.028, "structure_is_from": "the Materials Project"}], "energy_above_that_mixture_meV_per_atom": -8}, "measured": ["Measured on WO3 (monoclinic): band gap 2.6 eV (approximate value).", "Measured on WO3 (phase not stated): band gap 2.8 eV (indirect, approximate).", "Measured on WO3 (P21/c): band gap 2.7 eV.", "Measured on WO3 (P21/c): cohesive energy 2439.8 kJ/mol (atomisation enthalpy at 298 K).", "Measured on WO3 (P21/c): cohesive energy 2439.8 kJ/mol, or 6.3217 eV per atom (enthalpy of atomisation at 298.15 K).", "Measured on WO3 (P21/c): density 7.16 g/cm³.", "Measured on WO3 (P21/c): density 7.16 g/cm³ (specific gravity).", "Measured on WO3 (P21/c): formation enthalpy -842.9 kJ/mol.", "Measured on WO3 (monoclinic, P21/c): formation enthalpy -842.7 kJ/mol, or -2.184 eV/atom (298 K).", "Measured on WO3 (P21/c): formation enthalpy -201.45 kcal/mol (298 K, yellow form).", "Measured on WO3 (P21/c): smallest direct gap 3.5 eV (direct optical gap, photoelectrochemical).", "Measured on WO3 (P21/c): volume 13.22 Å³/atom (diffraction)."], "notes_on_the_results": {"notes": ["A learned potential took the relaxation's first steps, and DFT finished it. Its relaxation looked for no distortion of lower symmetry, except any that an order of spins or orbitals brings. A separate calculation of its harmonic phonons, in the same method, gave an imaginary mode. That may mean that the crystal would distort at 0 K. These values are for the structure as given.", "Through its 6 O, W shares corners with 6 W (W–O–W 159°).", "The crystal lies 41 meV per atom above another structure of this formula, a measured one (COD 2106293) in space group P-1. That structure has a formation energy of −2.313 eV per atom and 13.4 Å³ per atom, and is listed with 32 atoms in its primitive cell. On its own mesh of k-points, that structure's gap is 2.1 eV in r²SCAN.", "No moments survive from a start with parallel spins.", "The band gap is direct, at a point near k = (0.15, 0, 0). The valence bands are as high at H, to within 0.01 eV. The conduction bands are as low at Γ, to within 0.01 eV. Here k is in the reciprocal axes of the conventional cell."]}, "run_times": {"relaxation_and_ground_state": ["The learned potential PET-MAD, first guess at the structure, which DFT may not use (16 atoms): 16 s on 4 vCPUs (Intel Xeon).", "Our DFT code, r²SCAN single point, 3 runs (16 atoms): from 5 s (3×3×3 k-mesh) to 9 s (6×6×6 k-mesh) on 4 vCPUs (AMD EPYC), summing to 22 s.", "Our DFT code, r²SCAN relaxation (16 atoms, 4×4×4 k-mesh, 5 steps): 9 s on 4 vCPUs (AMD EPYC).", "Our DFT code, r²SCAN single point with band energies, 3 runs (16 atoms, 4×4×4 k-mesh): from 6 s (bands at 6 k-points) to 11 s (bands at 23 k-points) on 4 vCPUs (AMD EPYC), summing to 24 s.", "Our DFT code, r²SCAN+SOC single point with band energies, 2 runs (16 atoms, 3×3×3 k-mesh): 7 s (bands at 8 k-points) and 8 s (with a search for the band edges over many further k-points) on 16 vCPUs (AMD EPYC).", "Together these used 8.7 vCPU-minutes."]}}